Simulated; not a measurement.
{"formula": "YMoN3", "space_group": "C2/c", "property": "elastic stiffness", "method": {"name": "r²SCAN, from the stresses under strains of about 1% with the atoms relaxed, at 0 K", "program": "dft", "known_error": "In our tests of r²SCAN on semiconductors and insulators without moments, the bulk modulus was typically 6% from the measured one (167 crystals), and the shear modulus 4%, mostly too high (57)."}, "notes": ["The constants are the independent ones, in Voigt's notation, with x along a and y in the plane of a and b.", "The first three moduli are a polycrystal's, as Hill's means of Reuss's and Voigt's bounds, and they give the sound speeds and the Debye temperature. The hydrostatic bulk modulus is a single crystal's, in the limit of zero pressure. The minimum conductivity is Cahill's estimate of what vibrations alone would carry in the same solid fully disordered, at high temperature, and isn't the crystal's.", "An elastically stable crystal can still have unstable vibrations.", "The remaining notes are on the crystal's structure and ground state.", "The gap in r²SCAN is typically 20 to 30% too narrow, by our tests."], "caution": "Some of these results are doubtful; see the notes after them.", "values": {"bulk_modulus_GPa": 60.1, "shear_modulus_GPa": 43.2, "young_modulus_GPa": 105, "poisson_ratio": 0.21, "elastically_stable": true, "elastic_constants_GPa": {"C11": 113, "C12": 36.6, "C13": 56.9, "C22": 89.3, "C23": 33.0, "C33": 251, "C44": 35.9, "C55": 45.8, "C66": 51.2, "C15": 35.5, "C25": 29.5, "C35": 38.0, "C46": 7.1}, "density_g_per_cm3": 5.06, "hydrostatic_bulk_modulus_GPa": 41.7, "bulk_modulus_bounds_GPa": [41.7, 78.5], "shear_modulus_bounds_GPa": [38.1, 48.4], "universal_anisotropy_index": 2.2, "bulk_over_shear_modulus": 1.39, "young_moduli_along_x_y_z_GPa": [79.3, 68.0, 211], "linear_compressibilities_along_x_y_z_per_TPa": [8.85, 12.1, 2.97], "longitudinal_sound_speed_km_per_s": 4.82, "transverse_sound_speed_km_per_s": 2.92, "mean_sound_speed_km_per_s": 3.23, "debye_temperature_K": 391, "minimum_lattice_thermal_conductivity_W_per_m_K": 0.98}, "structure": {"cell": {"a": 10.925, "b": 9.395, "c": 6.199, "beta": 110.72}, "sites": [["Y", "4e", 0, 0.0871, 0.25], ["Y", "4e", 0, 0.698, 0.25], ["Mo", "8f", 0.2097, 0.4078, 0.2359], ["N", "8f", 0.1107, 0.1117, 0.6523], ["N", "8f", 0.1344, 0.2414, 0.1515], ["N", "8f", 0.1417, 0.495, 0.4532]], "relaxed_in": "r²SCAN", "starting_structure": "a calculated one from the Materials Project"}, "ground_state": {"method": "r²SCAN", "program": "dft", "energy_above_hull_meV_per_atom": 0, "magnetic_order": "none"}, "notes_on_the_results": {"notes": ["The crystal is so anisotropic that its polycrystal's bulk modulus, and what follows from that, is only a rough guide."]}, "run_times": {"this_property": ["r²SCAN relaxation in a fixed cell for the elastic constants, 9 runs (20 atoms, 60 k-points): from 28 s (8 steps) to 63 s (7 steps) on 16 vCPUs, summing to 7.3 min."]}}